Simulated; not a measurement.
{"material": "amorphous Y₀.₈Hf₀.₂O₁.₁₆N₀.₂₉ on GaN", "family": "amorphous insulators on GaN and silicon carbide", "design": {"channel": "GaN", "host": "Y", "guest": "Hf", "share": 0.2, "nitrogen": 0.2}, "what": "one cell of amorphous Y₀.₈Hf₀.₂O₁.₁₆N₀.₂₉", "formula": "Hf8Y32N12O46", "method": "Quenched from the melt with the learned potential PET-MAD, which also gave the vibrations, and relaxed with its cell in r²SCAN (our DFT code). The gap with vibrations is from one snapshot, so its difference from the gap at rest is noisy. A gap is at Γ. It passes over one filled level for every 20 anions, and up to as many empty ones that are spread over fewer than ten atoms. The optical permittivity is from r²SCAN in VASP.", "check_against_measurements": {"summary": "Barriers for holes were compared with 18 photoemission values from three groups, mostly of simple oxides on GaN. A change of insulator within one group's values was 0.63 eV off, against 1.03 eV for predicting no change, but among the metal oxides alone it was hardly better than predicting no change. Barriers for electrons failed the same check (1.6 eV off, no better than no change), and oxynitrides, the interface's own dipole and the other properties are unchecked.", "properties": {"barrier for holes": {"bar": "missed, with an error in a change of 0.63 eV, where 0.5 was allowed and predicting no change gives 1.03", "least_change_taken_as_resolved": "0.65 eV"}}, "failed": {"barrier for electrons": "an error in a change of 1.63 eV, against a bar of 0.50 and 1.60 for predicting no change"}}, "known_limit": "Against 12 measured cases on GaN and SiC, ten of this method's conduction edges were within about 0.8 eV, as often high as low. MgO's was about 3 eV too low, and that of an oxide of Al and Ti 1.5 eV too high. So a change in the barrier for electrons between insulators was no better than predicting none.", "caveats": ["By our own rule, a cell is partly crystallised if its cations' strongest Bragg peak is over half a perfect crystal's. Glassy ones have 0.15 to 0.4 of it, and some lie between.", "The hybrid's gaps of these glasses can miss those of real films by about 2 eV either way. Silica's is 9.9 eV against a measured 8.9 (Afanas'ev and Stesmans, 2000), and MgO's barriers on GaN are 2.3 eV for holes and 0.1 for electrons, against a measured 1.2 and 2.8 (Supardan and colleagues, 2019)."], "quench_ps": 13.8, "partly_crystallised": false, "density_g_cm3": 5.792, "optical_permittivity_zz": 4.286, "gap_ev": {"r2scan": 3.031, "hse06": 3.832, "dielectric_dependent_pbe0": 4.431, "dielectric_dependent_pbe0_with_vibrations": 4.26}, "cations": {"Hf": {"anions_around": 5.5, "median_bond_angstrom": 2.081}, "Y": {"anions_around": 6.031, "median_bond_angstrom": 2.292}}, "largest_force_left_ev_angstrom": 0.039, "structure_from_learned_potential": {"lattice_angstrom": [[11.391, 0.0, 0.0], [0.0, 11.391, 0.0], [0.0, 0.0, 11.391]], "sites_fractional": [["Hf", 0.6234, 0.5534, 0.7068], ["Y", 0.0095, 0.0623, 0.1687], ["Hf", 0.0925, 0.5616, 0.9941], ["Y", 0.7706, 0.8789, 0.2274], ["Y", 0.5659, 0.9982, 0.4411], ["O", 0.8255, 0.7491, 0.891], ["N", 0.1482, 0.5125, 0.1606], ["Y", 0.2762, 0.1577, 0.2717], ["O", 0.604, 0.6551, 0.8722], ["O", 0.9443, 0.1885, 0.6099], ["N", 0.3952, 0.3228, 0.2711], ["N", 0.428, 0.6327, 0.1386], ["O", 0.258, 0.7599, 0.555], ["Y", 0.0249, 0.3759, 0.2366], ["O", 0.4867, 0.6328, 0.6392], ["O", 0.4755, 0.1464, 0.9153], ["O", 0.7544, 0.9505, 0.5027], ["O", 0.8448, 0.0608, 0.265], ["Y", 0.8532, 0.1047, 0.4533], ["N", 0.7485, 0.6552, 0.6284], ["Y", 0.5334, 0.4611, 0.2152], ["O", 0.9049, 0.9696, 0.7852], ["Hf", 0.7443, 0.6208, 0.9919], ["O", 0.0083, 0.731, 0.6226], ["Y", 0.225, 0.9046, 0.4173], ["O", 0.2688, 0.5906, 0.3854], ["Y", 0.0676, 0.066, 0.7258], ["Y", 0.9125, 0.6023, 0.7316], ["O", 0.1073, 0.7611, 0.3378], ["O", 0.9147, 0.4629, 0.5966], ["O", 0.5245, 0.134, 0.5844], ["O", 0.719, 0.9941, 0.0222], ["N", 0.6745, 0.7424, 0.1014], ["Y", 0.0348, 0.337, 0.5166], ["N", 0.9502, 0.293, 0.8628], ["Y", 0.7913, 0.8493, 0.6603], ["Y", 0.2886, 0.3824, 0.7428], ["Y", 0.7515, 0.2535, 0.2479], ["O", 0.6868, 0.4554, 0.0422], ["O", 0.3621, 0.0597, 0.4271], ["Y", 0.5634, 0.3178, 0.4795], ["O", 0.6779, 0.1751, 0.4113], ["O", 0.181, 0.0258, 0.5782], ["O", 0.7758, 0.4841, 0.8268], ["Y", 0.5666, 0.3197, 0.9377], ["Y", 0.2501, 0.6774, 0.2136], ["Y", 0.5765, 0.0888, 0.7615], ["Y", 0.9754, 0.6829, 0.2241], ["O", 0.4895, 0.4986, 0.4194], ["N", 0.2127, 0.189, 0.7991], ["Y", 0.8171, 0.3191, 0.7071], ["O", 0.1165, 0.7272, 0.0672], ["O", 0.1389, 0.2419, 0.1218], ["O", 0.6155, 0.2388, 0.1176], ["O", 0.9799, 0.5298, 0.366], ["O", 0.9395, 0.8742, 0.1302], ["Y", 0.4697, 0.8133, 0.7123], ["Y", 0.3121, 0.0303, 0.9135], ["Y", 0.4249, 0.6812, 0.4617], ["N", 0.1916, 0.4214, 0.9224], ["O", 0.1552, 0.3055, 0.3671], ["O", 0.0298, 0.0763, 0.9738], ["O", 0.8167, 0.714, 0.3246], ["O", 0.1773, 0.4593, 0.5914], ["Hf", 0.3393, 0.1122, 0.5978], ["Y", 0.5298, 0.0715, 0.0963], ["Y", 0.109, 0.6316, 0.4866], ["Y", 0.1796, 0.7647, 0.7323], ["O", 0.4718, 0.441, 0.801], ["N", 0.6377, 0.9047, 0.7688], ["O", 0.3904, 0.0006, 0.7315], ["O", 0.3356, 0.7134, 0.8232], ["N", 0.4837, 0.8817, 0.0047], ["O", 0.447, 0.4245, 0.0368], ["O", 0.3708, 0.8131, 0.3005], ["O", 0.9145, 0.2767, 0.372], ["O", 0.8923, 0.2738, 0.1117], ["Y", 0.4299, 0.5946, 0.9378], ["Hf", 0.6511, 0.8541, 0.9404], ["Hf", 0.8468, 0.3844, 0.9804], ["Y", 0.2838, 0.3815, 0.1102], ["N", 0.7096, 0.2192, 0.834], ["O", 0.3563, 0.2889, 0.5776], ["O", 0.1537, 0.9207, 0.8368], ["O", 0.3378, 0.08, 0.1055], ["N", 0.9167, 0.5389, 0.042], ["O", 0.6663, 0.4069, 0.6087], ["Y", 0.7962, 0.5535, 0.4457], ["Hf", 0.1071, 0.2542, 0.9341], ["O", 0.6938, 0.4189, 0.3322], ["Hf", 0.5005, 0.794, 0.1607], ["Y", 0.3072, 0.4119, 0.4247], ["Y", 0.8403, 0.1012, 0.915], ["Y", 0.0003, 0.8436, 0.9454], ["O", 0.4973, 0.85, 0.5279], ["O", 0.1327, 0.0293, 0.3023], ["O", 0.0583, 0.6686, 0.8498], ["O", 0.5847, 0.9439, 0.2497]]}, "structure_after_r2scan": {"lattice_angstrom": [[11.718, -0.151, -0.104], [-0.151, 11.236, 0.088], [-0.104, 0.088, 11.276]], "sites_fractional": [["Hf", 0.6287, 0.5546, 0.7074], ["Y", 0.0022, 0.0638, 0.1728], ["Hf", 0.0893, 0.5676, 0.9941], ["Y", 0.7692, 0.8755, 0.2295], ["Y", 0.5643, 0.0015, 0.4362], ["O", 0.8211, 0.7545, 0.9], ["N", 0.1457, 0.5178, 0.1615], ["Y", 0.2752, 0.1564, 0.2597], ["O", 0.6103, 0.6485, 0.875], ["O", 0.944, 0.1888, 0.61], ["N", 0.3872, 0.3252, 0.2676], ["N", 0.4177, 0.6236, 0.1382], ["O", 0.265, 0.7606, 0.558], ["Y", 0.0284, 0.376, 0.2365], ["O", 0.4966, 0.6366, 0.64], ["O", 0.4771, 0.1444, 0.9143], ["O", 0.7441, 0.952, 0.5013], ["O", 0.8426, 0.0597, 0.2693], ["Y", 0.8463, 0.1076, 0.455], ["N", 0.7538, 0.6571, 0.6277], ["Y", 0.5291, 0.4579, 0.2159], ["O", 0.9062, 0.9689, 0.7789], ["Hf", 0.7477, 0.6158, 0.9975], ["O", 0.022, 0.7245, 0.618], ["Y", 0.2278, 0.9053, 0.416], ["O", 0.271, 0.5898, 0.3855], ["Y", 0.0689, 0.0672, 0.7218], ["Y", 0.9138, 0.6071, 0.7293], ["O", 0.1141, 0.7608, 0.3374], ["O", 0.917, 0.4635, 0.5995], ["O", 0.5222, 0.1379, 0.5797], ["O", 0.7188, 0.9897, 0.0238], ["N", 0.6709, 0.73, 0.1073], ["Y", 0.0332, 0.3395, 0.5164], ["N", 0.9488, 0.2927, 0.8627], ["Y", 0.7796, 0.8544, 0.663], ["Y", 0.2894, 0.3858, 0.7448], ["Y", 0.7502, 0.2595, 0.2462], ["O", 0.695, 0.4444, 0.0463], ["O", 0.3614, 0.0607, 0.4206], ["Y", 0.5661, 0.3219, 0.4786], ["O", 0.678, 0.1789, 0.4114], ["O", 0.1839, 0.0253, 0.5775], ["O", 0.7785, 0.4839, 0.827], ["Y", 0.5692, 0.3195, 0.9391], ["Y", 0.249, 0.6843, 0.2117], ["Y", 0.5735, 0.0916, 0.7604], ["Y", 0.9791, 0.6867, 0.2263], ["O", 0.4868, 0.4971, 0.4202], ["N", 0.2075, 0.1925, 0.8063], ["Y", 0.8182, 0.3204, 0.706], ["O", 0.1135, 0.7354, 0.0685], ["O", 0.144, 0.2465, 0.1197], ["O", 0.6083, 0.2335, 0.1248], ["O", 0.9836, 0.5278, 0.3686], ["O", 0.9352, 0.8732, 0.135], ["Y", 0.4629, 0.8141, 0.7116], ["Y", 0.3086, 0.0382, 0.9098], ["Y", 0.4239, 0.6817, 0.4618], ["N", 0.1882, 0.4289, 0.9212], ["O", 0.1512, 0.3048, 0.3691], ["O", 0.0228, 0.0725, 0.9771], ["O", 0.8247, 0.7127, 0.3276], ["O", 0.18, 0.4575, 0.5914], ["Hf", 0.342, 0.111, 0.5907], ["Y", 0.529, 0.0634, 0.0939], ["Y", 0.1173, 0.6276, 0.4873], ["Y", 0.1788, 0.7691, 0.7326], ["O", 0.4758, 0.4397, 0.7988], ["N", 0.6329, 0.9064, 0.77], ["O", 0.3887, 0.002, 0.7307], ["O", 0.3316, 0.7046, 0.8177], ["N", 0.4884, 0.8665, 0.0033], ["O", 0.4496, 0.4206, 0.0333], ["O", 0.3755, 0.8117, 0.3003], ["O", 0.9101, 0.2825, 0.3725], ["O", 0.8939, 0.268, 0.1135], ["Y", 0.4353, 0.595, 0.9343], ["Hf", 0.6522, 0.8474, 0.9411], ["Hf", 0.8491, 0.3808, 0.9794], ["Y", 0.2847, 0.3983, 0.108], ["N", 0.7099, 0.2178, 0.8356], ["O", 0.3527, 0.2884, 0.5825], ["O", 0.153, 0.9255, 0.8375], ["O", 0.3416, 0.0715, 0.1027], ["N", 0.9193, 0.5375, 0.0423], ["O", 0.6704, 0.4093, 0.6079], ["Y", 0.8017, 0.5519, 0.4469], ["Hf", 0.1048, 0.2593, 0.9347], ["O", 0.6882, 0.4208, 0.3341], ["Hf", 0.5028, 0.7828, 0.1617], ["Y", 0.3059, 0.4083, 0.4249], ["Y", 0.8397, 0.0959, 0.9109], ["Y", 0.0005, 0.8506, 0.9477], ["O", 0.494, 0.8552, 0.5287], ["O", 0.1336, 0.0277, 0.297], ["O", 0.0524, 0.6791, 0.851], ["O", 0.5865, 0.9365, 0.249]]}, "run_times": ["r²SCAN and HSE06 on the channel's crystal in our DFT code (4 atoms): 11 s on 16 vCPUs (Intel Xeon).", "melt, quench and vibrations of the glass with PET-MAD, 6 runs (98 atoms): 1,075 to 2,296 s each on 4 vCPUs (AMD EPYC, Intel Xeon).", "r²SCAN relaxation of the glass in our DFT code, 6 runs (98 atoms): 139 to 633 s each on 16 vCPUs (Intel Xeon).", "levels of the glass in our DFT code, once with HSE06 and twice with dielectric-dependent PBE0, 6 runs (98 atoms): 383 to 895 s each on 16 vCPUs (Intel Xeon).", "melt and quench of the insulator on the channel with PET-MAD, 10 runs (282 atoms): 648 to 1,760 s each on 16 vCPUs (AMD EPYC, Intel Xeon).", "r²SCAN relaxation of the stack in our DFT code, 10 runs (372 atoms): 588 to 2,062 s each on 16 vCPUs (Intel Xeon)."]}